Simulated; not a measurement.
{"formula": "FeCoGaAl", "space_group": "Pmmm", "property": "magnetocrystalline anisotropy and orbital moments", "method": {"name": "r²SCAN with spin–orbit coupling, in the projected form, by second variation, summed by tetrahedra", "program": "dft", "known_error": "On 20 ferromagnetic metals in our tests, given their measured structures and orders, it had the measured easy direction for 16 and the anisotropy constant within a factor of two for 10, but another order can reverse its sign. r²SCAN has no unique form for spins that can tilt. On 60 random magnets with small cells, in the DFT code but with smearing, older PAW data and coarser k-meshes, the spin–orbit part in its multicollinear form, which we trust less, differed from the projected form's by a median of 21%, and had the other sign for 6. In the projected form, second variation came within 10% of self-consistent runs for 56 of the 58 of those that had both."}, "notes": ["In the calculated order, spins are opposed in all of the Co–Fe pairs at 2.85 Å and in none of the Co–Co pairs at 2.94 Å. The real crystal's pattern can be another.", "The anisotropy is for 0 K, and includes the dipolar energy. We haven't tested the orbital moments against measurements.", "The remaining notes are on the crystal's structure and ground state.", "r²SCAN puts the magnetic metals Cr, Fe and Co too low in energy beside many of their compounds, so one that has been made can seem unstable, most of all where that element is among its competing phases.", "r²SCAN can give a metal moments that are too large, or that the real one lacks, and can choose the wrong order."], "values": {"anisotropy_constant_MJ_per_m3": 1.31, "anisotropy_energy_meV_per_magnetic_atom": 0.2, "easy_axis": "a", "hard_axis": "b", "direction_is_clear_of_the_k_point_error": true, "spin_magnetisation_T": 0.2, "orbital_moments_μB": {"spins along a": {"Fe": 0.074, "Co": 0.049, "Ga": 0.0, "Al": 0.001}, "spins along c": {"Fe": 0.059, "Co": 0.045, "Ga": -0.003, "Al": 0.002}}}, "structure": {"cell": {"a": 2.943, "b": 4.062, "c": 4.007}, "sites": [["Fe", "1a", 0, 0, 0], ["Co", "1g", 0, 0.5, 0.5], ["Ga", "1f", 0.5, 0.5, 0], ["Al", "1d", 0.5, 0, 0.5]], "relaxed_in": "r²SCAN", "starting_structure": "a calculated one from the Alexandria database"}, "ground_state": {"method": "r²SCAN", "program": "dft", "energy_above_hull_meV_per_atom": 119, "magnetic_order": "ferrimagnetic"}, "notes_on_the_results": {"notes": ["Spin–orbit coupling is added to the collinear state by second variation. In r²SCAN the spin moments within atomic spheres are Fe 1.91, Co −1.07 μB. The magnetic atoms are taken to be those of Fe and Co.", "The easiest direction is a. Spins along c cost 0.196 meV per magnetic atom more, and along b, the hardest, 0.214. The barrier between the first two is K = 1.31 MJ/m³, to within about 0.02 from the k-points and how they are summed.", "In meV per magnetic atom, the energy along c less that along a is made of +0.180 from spin–orbit coupling in second variation with smearing, +0.001 from removing the smearing and +0.015 from the dipolar fields between the atoms (without a sample's shape). Half the change in each element's spin–orbit energy is Fe +0.149, Co +0.028, Ga +0.000, Al +0.000. That splits what two elements cause together equally between them, and would add up to the first part if second order were exact.", "Orbital moments are means over a site's atoms, projected on orthogonalised (Löwdin) atomic orbitals, in second variation, and positive where parallel to the atom's spin.", "The anisotropy field 2|K|/M would be 16.6 T and the hardness 6.45, but no field, magnetic hardness or energy product is given as a value where μ₀M is under 0.2 T.", "The dipolar part is summed over the spin density of the run without spin–orbit coupling. It leaves out each atom's field on itself, taking an atom to be all the points that lie nearest to it. With touching spheres as the atoms, it would be +0.013 meV per magnetic atom, in place of +0.015.", "In its projected form, r²SCAN sees the spin density only along the direction that is being tested, so a tilt of the spins away from that direction has no exchange field.", "The finest k-mesh has 8,424 points. The directions' energies are summed on it by tetrahedra, which have no smearing but converge more slowly with the k-mesh. The density, the spin and orbital moments and the elements' shares have a Gaussian smearing of 0.1 eV. The PAW data and the cutoff, of 561 eV, are the defaults of the DFT code."]}, "run_times": {"this_property": ["r²SCAN single point (4 atoms, 1,053 k-points, spin-polarised): 34 s on 4 vCPUs (Intel Xeon).", "NumPy and SciPy, dipolar sum over the spin density: 2 s on 4 vCPUs (Intel Xeon).", "r²SCAN single point with force-theorem magnetic anisotropy, continued from the converged state (4 atoms, 1,053 k-points, 8,424-point k-mesh for the non-self-consistent bands, spin-polarised): 3.7 min on 4 vCPUs (Intel Xeon).", "Together these used 17 vCPU-minutes."]}}